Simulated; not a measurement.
{"formula": "RbNaInCl3", "space_group": "P2_1/m", "property": "refractive index and optical absorption", "method": {"name": "r²SCAN+rVV10 by independent particles, moved to HSE06's gap, without excitons, local fields, phonons or spin–orbit coupling", "program": "dft", "known_error": "In our tests on 54 crystals with direct gaps over 1.2 eV, it missed the refractive index measured below the gap by 3% on average, while Abbe numbers were about a quarter too high, and absorption near the edge was often only half the measured."}, "notes": ["The onsets rest on HSE06's gap, which is too narrow in such halides, and leave out excitons, which lower a real edge and so take back part of that error. In our tests on five, that gap lay from 1.5 eV under the measured edge of absorption to 0.3 above it.", "Coordinates of k are in the reciprocal axes of the conventional cell.", "The remaining notes are on the crystal's structure and ground state.", "The gap of a halide in r²SCAN+rVV10 is typically 25 to 35% too narrow, by our tests."], "values": {"refractive_index_at_long_wavelengths": 1.73, "electronic_permittivity": 2.99, "refractive_index_at_589_nm": 1.78, "refractive_index_at_589_nm_by_polarisation": {"at 30° from c": 1.75, "at 33° from a": 1.79, "along b": 1.8}, "birefringence_at_long_wavelengths": 0.034, "birefringence_at_589_nm": 0.046, "abbe_number": 19, "onset_of_direct_absorption_at_1_per_μm_eV": 4.27, "onset_above_band_gap_eV": 0.21, "onset_of_direct_absorption_at_10_per_μm_eV": 4.41, "direct_absorption_at_589_nm_per_μm": 0, "efficiency_of_an_ideal_solar_cell_0.5_μm_thick_by_direct_absorption_percent": 0.0}, "structure": {"cell": {"a": 9.127, "b": 4.294, "c": 10.066, "beta": 93.13}, "sites": [["Rb", "2e", 0.1391, 0.25, 0.1803], ["Na", "2e", 0.1425, 0.25, 0.589], ["In", "2e", 0.6139, 0.25, 0.1765], ["Cl", "2e", 0.139, 0.25, 0.8547], ["Cl", "2e", 0.6161, 0.25, 0.9076], ["Cl", "2e", 0.841, 0.25, 0.5649]], "relaxed_in": "r²SCAN+rVV10", "starting_structure": "a calculated one from the Alexandria database"}, "ground_state": {"method": "r²SCAN+rVV10", "program": "dft", "energy_above_hull_meV_per_atom": 111, "magnetic_order": "none"}, "notes_on_the_results": {"notes": ["Every transition is moved up by 0.51 eV, which makes the least direct gap 4.10 eV, as in HSE06. The band gap in HSE06 is 4.06 eV, and without phonons nothing is absorbed between the two.", "The transition across r²SCAN+rVV10's least direct gap, at the zone-boundary point k = (0.5, 0, −0.5), is forbidden or nearly so: its Kane energy 2|p|²/m is under 0.01 eV. The first transition at that point whose mean Kane energy is 1 eV or more lies 0.36 eV higher.", "Some polarisation reaches 1 per μm at 4.14 eV, and at 4.42 eV all of them do, a spread of 0.28 eV. The first polarisation lies at 30° from c and the last at 10° from a, 73° apart.", "Up to 11 eV, the mean ε₂, smoothed by 0.1 eV, has 5 peaks, of which the lowest in energy and the most prominent are 2.9 at 4.7 eV, 3.3 at 5.7 eV, 2.8 at 6.6 eV and 2.7 at 7.6 eV."]}, "run_times": {"this_property": ["HSE06 single point with band energies (12 atoms, 12 k-points, bands at 8 k-points): 26 s on 16 vCPUs (Intel Xeon).", "r²SCAN+rVV10 single point with independent-particle optics (12 atoms, 48 k-points, 121 bands, k·p interpolation between the k-points): 86 s on 4 vCPUs (Intel Xeon).", "r²SCAN+rVV10 single point with independent-particle optics (12 atoms, 48 k-points, 1 k-point for the optics, 33 empty bands): 57 s on 4 vCPUs (Intel Xeon).", "Together these used 16 vCPU-minutes."]}}